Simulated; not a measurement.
{"formula": "CsNa8B21O36", "space_group": "I-4", "property": "point defect", "of": {"defect": "interstitial Na"}, "method": {"name": "HSE06 supercell at one k-point, with the atoms held where r²SCAN left them after a search in PBEsol, and corrected for its size", "program": "VASP 6.6.1, with our DFT code for the band gap and the permittivities, and pydefect 0.10.1 for the correction"}, "notes": ["Charges from +1 to −1 were calculated, in a supercell of 132 atoms whose images lie 11.1 Å apart. There, at one mean-value k-point, away from Γ, VASP relaxed seven defect structures with PBEsol, and then, with r²SCAN, the best at each charge that the defect held. A relaxation stops, often at its first step in the second functional, once it is predicted to gain under 4 meV more in the first or 8 meV in the second, and that gain is counted. One that runs out of steps may have up to 50 meV left. The size correction (after Kumagai and Oba) uses a static permittivity of 7.7 to 8.4 by axis.", "A charge more negative than 0 would be unusual for this defect, and isn't counted.", "Only its likeliest places were calculated, so a lower one may have been missed. Only the nearest neighbours are listed, so longer bonds may be left out.", "The remaining notes are on the crystal's structure and ground state.", "The gap in r²SCAN is typically 20 to 30% too narrow, by our tests."], "caution": "Some of these results are doubtful; see the notes after them.", "values": {"host_band_gap_eV": 6.55, "stable_charges": null, "transition_levels": null}, "structure": {"cell": {"a": 15.045, "c": 6.599}, "sites": [["Cs", "2a", 0, 0, 0], ["Na", "8g", 0.1025, 0.3925, 0.9528], ["Na", "8g", 0.1734, 0.2119, 0.262], ["B", "2c", 0, 0.5, 0.25], ["B", "8g", 0.0177, 0.7851, 0.4811], ["B", "8g", 0.0463, 0.7374, 0.8413], ["B", "8g", 0.0878, 0.6135, 0.0722], ["B", "8g", 0.1044, 0.2131, 0.7226], ["B", "8g", 0.1182, 0.7688, 0.1728], ["O", "8g", 0.0258, 0.4225, 0.3735], ["O", "8g", 0.0414, 0.8021, 0.2892], ["O", "8g", 0.0501, 0.2436, 0.8709], ["O", "8g", 0.0559, 0.6407, 0.8878], ["O", "8g", 0.0708, 0.1952, 0.5305], ["O", "8g", 0.0722, 0.7503, 0.626], ["O", "8g", 0.1034, 0.7909, 0.9629], ["O", "8g", 0.1286, 0.6708, 0.2031], ["O", "8g", 0.193, 0.2024, 0.7541]], "relaxed_in": "r²SCAN", "starting_structure": "a calculated one from the Open Quantum Materials Database"}, "ground_state": {"method": "r²SCAN", "program": "our DFT code", "energy_above_hull_meV_per_atom": 0, "magnetic_order": "none"}, "notes_on_the_results": {"notes": ["VASP then ran HSE06 on three of the defect's structures and on the perfect cell, with the atoms held. Those are the states that were stable in r²SCAN or might become so, and the hybrid hasn't tested any other charge. The valence-band top is the perfect cell's highest level, moved by r²SCAN's step from its k-point to the true top, and the gap of 6.6 eV is HSE06's by our DFT code.", "As the Fermi level rises through the gap, the defect's charge seems to go from +1 to −1. (+1/−1) isn't settled: at a charge of 0, the study in r²SCAN, with self-interaction taken out, traps its electron, and the hybrid binds it less than that study does, and by under 0.6 eV if at all, on a structure from that study. Whatever that state's energy, the charges +1 and −1 cross 6.02 eV above the valence-band top and 0.54 eV below the conduction-band bottom, so the donor level is at least that deep. The charge of −1 may not be stable at all, since the state at a charge of 0 may lie lower.", "Counting from the valence-band top, the study from r²SCAN's energies, in the same gap, has (+1/0) at 5.25 eV. That study's energy at a charge of 0 isn't plain r²SCAN's, whose self-interaction tends to spread a carrier. The trapped electron's energy is taken from its orbital, as calculated in the same structure without that carrier. Not all of that study's levels are settled.", "At a charge of +1, it has 4 O at 2.22 to 2.53 Å, and one Na atom has moved 1.3 Å away from it. At a charge of −1, it has 11 O at 3.32 to 4.04 Å, 8 B at 3.34 to 3.91 Å and 2 Cs at 3.80 Å.", "With self-interaction taken out, the study in r²SCAN traps an electron 1.31 eV from the conduction-band bottom, at a charge of 0. Methods can differ by half an eV or more on such a carrier, even on one structure.", "At a charge of −1 the defect has more electrons than its kind usually holds. The extra electrons may be trapped on the host's atoms beside it, and no run shows whether they would be lower if trapped far away.", "These further numbers aren't settled. A state at a charge of 0 isn't counted, since a carrier is bound less than in r²SCAN with its self-interaction taken out. If it is counted, then by HSE06's own states, at +1, 0 and −1, the metastable (+1/0) lies 0.23 eV below the conduction-band bottom.", "No starting structure put a second electron into the first one's distortion, so a state with two may lie lower than any here, which would deepen its level or add one.", "HSE06 often makes so wide a gap too narrow, by a few tenths of an eV or, in the widest, by over 2 eV, so levels may lie further from one edge or both than is given, and one just inside the true gap may be missed."], "on_the_method": {"known_error": "This sort of defect wasn't checked systematically, but donors' levels deeper than 0.1 eV were 0.3 eV from measured ones on average, and anion vacancies' 0.5 eV."}}, "run_times": {"this_property": ["Our DFT code, r²SCAN single point (66 atoms, 24 k-points): 8 s on 16 vCPUs (AMD EPYC).", "Our DFT code, HSE06 single point (66 atoms, 3×3×3 k-mesh): 4.5 min on 32 vCPUs (Intel Xeon).", "Our DFT code, r²SCAN single point with band energies (66 atoms, 24 k-points, bands at 4 k-points): 14 s on 16 vCPUs (AMD EPYC).", "Our DFT code, r²SCAN DFPT Γ-point phonons, permittivity and Born charges with their ground state (66 atoms, 24 k-points): 1.9 h on 16 vCPUs (AMD EPYC).", "pydefect, finite-size charge corrections, 13 runs: 2 to 5 s each on 4 vCPUs, summing to 40 s.", "Its runs, timed or not, include those on the perfect crystal, and the semilocal search for the defect's structures."]}}